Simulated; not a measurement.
{"formula": "MnFePt2", "space_group": "P4/mmm", "property": "magnetocrystalline anisotropy and orbital moments", "method": {"name": "r²SCAN with spin–orbit coupling, in the projected form, by second variation, summed by tetrahedra", "program": "dft", "known_error": "On 20 ferromagnetic metals in our tests, given their measured structures and orders, it had the measured easy direction for 16 and the anisotropy constant within a factor of two for 10, but another order can reverse its sign. r²SCAN has no unique form for spins that can tilt. On 60 random magnets with small cells, in the DFT code but with smearing, older PAW data and coarser k-meshes, the spin–orbit part in its multicollinear form, which we trust less, differed from the projected form's by a median of 21%, and had the other sign for 6. In the projected form, second variation came within 10% of self-consistent runs for 56 of the 58 of those that had both."}, "notes": ["With so heavy an element, second variation can be a third off a self-consistent result.", "The anisotropy is for 0 K, and includes the dipolar energy. We haven't tested the orbital moments against measurements.", "The remaining notes are on the crystal's structure and ground state.", "r²SCAN puts the magnetic metals Cr, Fe and Co too low in energy beside many of their compounds, so one that has been made can seem unstable, most of all where that element is among its competing phases.", "r²SCAN can give a metal moments that are too large, or that the real one lacks, and can choose the wrong order."], "values": {"anisotropy_constant_MJ_per_m3": -0.58, "anisotropy_energy_meV_per_magnetic_atom": -0.1, "easy_plane_at_right_angles_to": "c", "direction_is_clear_of_the_k_point_error": true, "field_that_turns_it_out_of_the_plane_T": 1.9, "spin_magnetisation_T": 0.75, "orbital_moments_μB": {"spins along c": {"Mn": 0.028, "Fe": 0.069, "Pt": 0.048}, "spins along a": {"Mn": 0.024, "Fe": 0.048, "Pt": 0.053}}}, "structure": {"cell": {"a": 2.787, "c": 7.357}, "sites": [["Mn", "1a", 0, 0, 0], ["Fe", "1b", 0, 0, 0.5], ["Pt", "2h", 0.5, 0.5, 0.2543]], "relaxed_in": "r²SCAN", "starting_structure": "a calculated one from the Alexandria database"}, "ground_state": {"method": "r²SCAN", "program": "dft", "energy_above_hull_meV_per_atom": 15, "magnetic_order": "ferrimagnetic"}, "notes_on_the_results": {"notes": ["In the calculated order, spins are opposed in all of the Mn–Mn pairs at 2.79 Å and in half of the Fe–Mn pairs at 3.68 Å. The real crystal's pattern can be another.", "Spin–orbit coupling is added to the collinear state by second variation. In r²SCAN the spin moments within atomic spheres are Mn ±3.99; Fe 3.38 and 3.29; Pt 0.24 μB. The magnetic atoms are taken to be those of Mn and Fe.", "The spins lie in the plane at right angles to c. Along c they cost 0.103 meV per magnetic atom more, so K = −0.58 MJ/m³, to within about 0.11 from the k-points and how they are summed.", "In meV per magnetic atom, the energy along a less that along c is made of −0.098 from spin–orbit coupling in second variation with smearing, +0.006 from removing the smearing and −0.011 from the dipolar fields between the atoms (without a sample's shape). Half the change in each element's spin–orbit energy is Mn −0.113, Fe −0.043, Pt +0.131. That splits what two elements cause together equally between them, and would add up to the first part if second order were exact. Here the shares add up to −0.025, which is far from it, so they are at best a rough guide to which element causes the anisotropy.", "Orbital moments are means over a site's atoms, projected on orthogonalised (Löwdin) atomic orbitals, in second variation, and positive where parallel to the atom's spin.", "As a magnet it has no easy axis, and so no magnetic hardness.", "The dipolar part is summed over the spin density of the run without spin–orbit coupling. It leaves out each atom's field on itself, taking an atom to be all the points that lie nearest to it.", "In its projected form, r²SCAN sees the spin density only along the direction that is being tested, so a tilt of the spins away from that direction has no exchange field.", "By the DFT code's own check, second variation's spin–orbit part may be off even in sign, through terms of higher order in the coupling or too coarse a k-mesh.", "The finest k-mesh has 6,615 points. The directions' energies are summed on it by tetrahedra, which have no smearing but converge more slowly with the k-mesh. The density, the spin and orbital moments and the elements' shares have a Gaussian smearing of 0.1 eV. The PAW data and the cutoff, of 627 eV, are the defaults of the DFT code."]}, "run_times": {"this_property": ["r²SCAN single point (16 atoms, 245 k-points, spin-polarised): 40 s on 8 vCPUs (Intel Xeon).", "NumPy and SciPy, dipolar sum over the spin density: 6 s on 8 vCPUs (Intel Xeon).", "r²SCAN single point with force-theorem magnetic anisotropy, continued from the converged state, 2 runs (16 atoms, 245 k-points, spin-polarised): 12 min (1,960-point k-mesh for the non-self-consistent bands) and 20 min (6,615-point k-mesh for the non-self-consistent bands) on 8 vCPUs (Intel Xeon).", "Together these used 4.2 vCPU-hours."]}}